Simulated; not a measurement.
{"material": "Cu(111) on TiSi₂(010) (C54 structure)", "family": "metal films on ceramics with which they would react", "design": {"metal": "Cu(111)", "substrate": "TiSi2(010)"}, "interface": "Cu(111) on TiSi₂(010) (C54 structure)", "metal_structure": "fcc", "model": "A clean film on a clean face, at 0 K. It is strained to a common cell with at least six of its atoms to a layer, and never to a smaller one or a multiple of that, even where the two lattices match, so it usually meets the face at many different sites. The work of adhesion is the work to part them, or twice the metal's surface energy if that is less. The contact angle follows from it by the Young–Dupré equation.", "method": "r²SCAN+rVV10 with PAW at 450 eV, in the DFT code. The learned potential PET-MAD searched for the face's reconstruction and the film's placing, and DFT relaxed the lowest that it found, with the ceramic's lower half held and the film's outer layers rigid. There is no dipole correction. Each material's crystal and surface energy, and an insulator's band edges, were calculated once beforehand, and aren't among this design's timed runs.", "check_against_measurements": {"summary": "This method failed its check. On 45 pairs that would react, changes in the work of adhesion were 1.3 J/m² from those of liquid drops, mostly read at second hand, where 0.45 was allowed and predicting none gives 0.94. Under half of the large changes had the right sign. The drops' works were divided by 0.78, for temperature. A real drop lies on the products of its reaction, while this film lies on the unreacted crystal. The angle was not scored, and the height and any barrier are unchecked.", "properties": {}}, "work_of_adhesion_J_per_m2": 2.83, "work_to_part_J_per_m2": 2.83, "work_to_part_before_sides_relax_J_per_m2": 3.23, "work_to_part_by_PET_MAD_J_per_m2": 2.4, "given_back_as_sides_relax_J_per_m2": {"film": 0.33, "ceramic": 0.08}, "contact_angle_degrees": 58, "metal_surface_energy_J_per_m2": 1.85, "ceramic_surface_energy_mean_of_both_faces_J_per_m2": 2.17, "first_layer_above_highest_ceramic_atom_angstrom": 1.69, "first_layer_to_nearest_ceramic_atom": {"Cu–Si": {"least_angstrom": 2.22, "mean_angstrom": 2.45, "film_atoms": 15, "film_atoms_near_the_least": 11, "near_means_within_angstrom": 0.35}, "Cu–Ti": {"least_angstrom": 2.54, "mean_angstrom": 2.87, "film_atoms": 15, "film_atoms_near_the_least": 8, "near_means_within_angstrom": 0.35}}, "in_the_top_angstrom_of_a_cell_of_the_bare_face": "1 Si and 1 Ti", "area_angstrom2": 81.2, "film_principal_strains": [0.0547, -0.0648], "angle_as_laid_between_film_shortest_in_plane_bond_and_face_shortest_repeat_degrees": 12.6, "k_mesh": [3, 3, 1], "crystals": ["TiSi₂ is indexed in Fddd, with a = 4.771 Å, b = 8.210 Å, c = 8.514 Å, as DFT relaxed it. It started from the Crystallography Open Database's entry 1532210, which PET-MAD relaxed first."], "structure_relaxed_by_PET_MAD": {"cell_angstrom": [[0.0, 8.514, 0.0], [-9.541, 0.0, 0.0], [0.0, 0.0, 26.245]], "elements": ["Si", "Si", "Si", "Si", "Ti", "Ti", "Ti", "Ti", "Si", "Si", "Si", "Si", "Si", "Si", "Si", "Si", "Ti", "Ti", "Ti", "Ti", "Si", "Si", "Si", "Si", "Si", "Si", "Si", "Si", "Ti", "Ti", "Ti", "Ti", "Si", "Si", "Si", "Si", "Si", "Si", "Si", "Si", "Ti", "Ti", "Ti", "Ti", "Si", "Si", "Si", "Si", "Cu", "Cu", "Cu", "Cu", "Cu", "Cu", "Cu", "Cu", "Cu", "Cu", "Cu", "Cu", "Cu", "Cu", "Cu", "Cu", "Cu", "Cu", "Cu", "Cu", "Cu", "Cu", "Cu", "Cu", "Cu", "Cu", "Cu", "Cu", "Cu", "Cu", "Cu", "Cu", "Cu", "Cu", "Cu", "Cu", "Cu", "Cu", "Cu", "Cu", "Cu", "Cu", "Cu", "Cu", "Cu", "Cu", "Cu", "Cu", "Cu", "Cu", "Cu", "Cu", "Cu", "Cu", "Cu", "Cu", "Cu", "Cu", "Cu", "Cu"], "positions_angstrom": [[-2.183, 8.292, 5.5], [-4.568, 4.036, 5.5], [-6.954, 8.292, 5.5], [-9.339, 4.036, 5.5], [-6.001, 2.076, 6.058], [-8.386, 6.332, 6.058], [-1.23, 2.076, 6.058], [-3.615, 6.332, 6.058], [-4.711, 0.004, 6.697], [-7.096, 4.261, 6.697], [-9.482, 0.004, 6.697], [-2.326, 4.261, 6.697], [-3.618, 2.168, 7.199], [-6.004, 6.425, 7.199], [-8.389, 2.168, 7.199], [-1.233, 6.425, 7.199], [-2.413, 0.022, 8.166], [-4.798, 4.279, 8.166], [-7.184, 0.022, 8.166], [-0.028, 4.279, 8.166], [-5.963, 2.128, 8.786], [-8.349, 6.386, 8.786], [-1.193, 2.128, 8.786], [-3.578, 6.386, 8.786], [-4.791, 0.004, 9.36], [-7.166, 4.256, 9.343], [-0.03, 0.015, 9.374], [-2.4, 4.246, 9.361], [-3.59, 2.117, 10.102], [-5.965, 6.388, 10.128], [-8.363, 2.139, 10.08], [-1.196, 6.392, 10.119], [-2.391, 0.022, 11.132], [-4.793, 4.216, 10.886], [-7.163, 0.046, 10.999], [-0.049, 4.213, 10.909], [-5.979, 2.154, 11.366], [-8.286, 6.448, 11.233], [-1.195, 2.131, 11.518], [-3.5, 6.424, 11.223], [-4.836, 8.416, 12.166], [-7.216, 4.313, 12.151], [-0.015, 8.463, 12.163], [-2.443, 4.266, 12.173], [-3.732, 2.084, 12.711], [-5.203, 5.817, 12.774], [-8.29, 2.065, 12.678], [-0.467, 5.854, 12.77], [-6.551, 7.244, 14.382], [-6.122, 4.84, 14.66], [-5.873, 11.087, 13.777], [-4.75, 9.193, 14.643], [-9.443, 7.821, 14.631], [-8.478, 5.667, 14.513], [-8.092, 3.324, 14.603], [-7.495, 9.369, 14.549], [-11.915, 8.584, 13.807], [-11.34, 6.308, 14.611], [-10.506, 4.058, 14.497], [-9.967, 10.166, 14.385], [-4.139, 6.873, 14.544], [-13.216, 4.497, 14.513], [-12.309, 10.832, 14.718], [-6.17, 8.724, 16.6], [-5.554, 6.445, 16.613], [-4.907, 4.179, 16.672], [-4.257, 10.462, 16.675], [-8.76, 9.314, 16.629], [-8.043, 7.062, 16.566], [-7.496, 4.742, 16.666], [-6.748, 10.999, 16.489], [-11.242, 9.873, 16.629], [-10.693, 7.6, 16.677], [-9.968, 5.373, 16.606], [-9.41, 11.578, 16.622], [-13.136, 8.194, 16.583], [-12.604, 5.9, 16.639], [-11.881, 3.674, 16.647], [-5.662, 10.141, 18.689], [-5.026, 7.871, 18.689], [-4.39, 5.6, 18.689], [-3.754, 3.33, 18.689], [-8.206, 10.709, 18.689], [-7.57, 8.438, 18.689], [-6.934, 6.168, 18.689], [-6.298, 3.898, 18.689], [-10.751, 11.276, 18.689], [-10.115, 9.006, 18.689], [-9.478, 6.736, 18.689], [-8.842, 4.465, 18.689], [-12.659, 9.574, 18.689], [-12.023, 7.303, 18.689], [-11.387, 5.033, 18.689], [-6.51, 7.492, 20.745], [-5.874, 5.222, 20.745], [-5.238, 11.466, 20.745], [-4.602, 9.195, 20.745], [-9.054, 8.06, 20.745], [-8.418, 5.79, 20.745], [-7.782, 3.519, 20.745], [-7.146, 9.763, 20.745], [-11.599, 8.628, 20.745], [-10.963, 6.357, 20.745], [-10.327, 4.087, 20.745], [-9.69, 10.33, 20.745], [-3.966, 6.925, 20.745], [-12.871, 4.654, 20.745], [-12.235, 10.898, 20.745]]}, "structure_relaxed_by_DFT": {"cell_angstrom": [[0.0, 8.514, 0.0], [-9.541, 0.0, 0.0], [0.0, 0.0, 26.245]], "elements": ["Si", "Si", "Si", "Si", "Ti", "Ti", "Ti", "Ti", "Si", "Si", "Si", "Si", "Si", "Si", "Si", "Si", "Ti", "Ti", "Ti", "Ti", "Si", "Si", "Si", "Si", "Si", "Si", "Si", "Si", "Ti", "Ti", "Ti", "Ti", "Si", "Si", "Si", "Si", "Si", "Si", "Si", "Si", "Ti", "Ti", "Ti", "Ti", "Si", "Si", "Si", "Si", "Cu", "Cu", "Cu", "Cu", "Cu", "Cu", "Cu", "Cu", "Cu", "Cu", "Cu", "Cu", "Cu", "Cu", "Cu", "Cu", "Cu", "Cu", "Cu", "Cu", "Cu", "Cu", "Cu", "Cu", "Cu", "Cu", "Cu", "Cu", "Cu", "Cu", "Cu", "Cu", "Cu", "Cu", "Cu", "Cu", "Cu", "Cu", "Cu", "Cu", "Cu", "Cu", "Cu", "Cu", "Cu", "Cu", "Cu", "Cu", "Cu", "Cu", "Cu", "Cu", "Cu", "Cu", "Cu", "Cu", "Cu", "Cu", "Cu", "Cu"], "positions_angstrom": [[-2.183, 8.292, 5.5], [-4.568, 4.036, 5.5], [-6.954, 8.292, 5.5], [-9.339, 4.036, 5.5], [-6.001, 2.076, 6.058], [-8.386, 6.332, 6.058], [-1.23, 2.076, 6.058], [-3.615, 6.332, 6.058], [-4.711, 0.004, 6.697], [-7.096, 4.261, 6.697], [-9.482, 0.004, 6.697], [-2.326, 4.261, 6.697], [-3.618, 2.168, 7.199], [-6.004, 6.425, 7.199], [-8.389, 2.168, 7.199], [-1.233, 6.425, 7.199], [-2.413, 0.022, 8.166], [-4.798, 4.279, 8.166], [-7.184, 0.022, 8.166], [-0.028, 4.279, 8.166], [-5.963, 2.128, 8.786], [-8.349, 6.386, 8.786], [-1.193, 2.128, 8.786], [-3.578, 6.386, 8.786], [-4.78, 0.001, 9.37], [-7.164, 4.255, 9.358], [-0.024, 0.015, 9.397], [-2.392, 4.244, 9.388], [-3.587, 2.119, 10.117], [-5.965, 6.39, 10.137], [-8.365, 2.143, 10.095], [-1.197, 6.394, 10.13], [-2.377, 0.04, 11.103], [-4.81, 4.216, 10.851], [-7.157, 0.043, 10.95], [-0.075, 4.21, 10.881], [-5.964, 2.15, 11.41], [-8.276, 6.431, 11.265], [-1.176, 2.132, 11.667], [-3.488, 6.439, 11.253], [-4.838, 8.418, 12.158], [-7.227, 4.302, 12.161], [0.014, 8.46, 12.16], [-2.467, 4.261, 12.178], [-3.739, 2.07, 12.719], [-5.208, 5.803, 12.748], [-8.24, 2.043, 12.679], [-0.521, 5.887, 12.74], [-6.548, 7.265, 14.349], [-6.135, 4.871, 14.643], [-5.835, 11.1, 13.841], [-4.743, 9.166, 14.628], [-9.471, 7.834, 14.623], [-8.481, 5.68, 14.447], [-8.084, 3.332, 14.587], [-7.501, 9.375, 14.535], [-11.899, 8.574, 13.829], [-11.349, 6.287, 14.602], [-10.492, 4.062, 14.449], [-9.973, 10.183, 14.32], [-4.141, 6.854, 14.512], [-13.237, 4.48, 14.486], [-12.307, 10.841, 14.694], [-6.177, 8.729, 16.576], [-5.55, 6.454, 16.584], [-4.911, 4.183, 16.636], [-4.257, 10.465, 16.641], [-8.764, 9.319, 16.6], [-8.043, 7.064, 16.52], [-7.498, 4.753, 16.63], [-6.753, 11.004, 16.482], [-11.237, 9.875, 16.584], [-10.697, 7.598, 16.651], [-9.959, 5.374, 16.568], [-9.409, 11.58, 16.585], [-13.125, 8.194, 16.551], [-12.61, 5.897, 16.612], [-11.871, 3.678, 16.607], [-5.659, 10.138, 18.648], [-5.023, 7.868, 18.648], [-4.387, 5.597, 18.648], [-3.751, 3.327, 18.648], [-8.204, 10.706, 18.648], [-7.568, 8.435, 18.648], [-6.931, 6.165, 18.648], [-6.295, 3.894, 18.648], [-10.748, 11.273, 18.648], [-10.112, 9.003, 18.648], [-9.476, 6.732, 18.648], [-8.84, 4.462, 18.648], [-12.656, 9.57, 18.648], [-12.02, 7.3, 18.648], [-11.384, 5.03, 18.648], [-6.507, 7.489, 20.704], [-5.871, 5.219, 20.704], [-5.235, 11.462, 20.704], [-4.599, 9.192, 20.704], [-9.052, 8.057, 20.704], [-8.416, 5.786, 20.704], [-7.78, 3.516, 20.704], [-7.143, 9.76, 20.704], [-11.596, 8.624, 20.704], [-10.96, 6.354, 20.704], [-10.324, 4.084, 20.704], [-9.688, 10.327, 20.704], [-3.963, 6.922, 20.704], [-12.868, 4.651, 20.704], [-12.232, 10.895, 20.704]]}, "notes_on_the_results": {"warnings": ["By PET-MAD's energies of known phases, these two would react, by 0.06 eV an atom. This is their contact before any new phase has grown."]}, "run_times": ["search of a film's placings with PET-MAD (108 atoms): 115 s on 16 vCPUs (AMD EPYC).", "r²SCAN+rVV10 relaxation of a slab, 5 runs (48 to 108 atoms): 29 to 907 s each on 16 vCPUs (AMD EPYC, Intel Xeon)."]}